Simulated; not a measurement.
{"formula": "K3La2PaS6", "space_group": "C2/m", "property": "band gap", "method": {"name": "HSE06, without phonons or spin–orbit coupling", "program": "dft", "known_error": "In our tests HSE06 left no gap in two magnets that are measured to have one of about 1 eV or more."}, "notes": ["The calculation keeps the crystal's symmetry, so it could miss a gap that needs orbitals or charges to order, or atoms to pair.", "The remaining notes are on the crystal's structure and ground state.", "Few compounds of Pa have been made, so a missing competing phase is likelier than usual.", "A partly filled 5f shell has several states in r²SCAN, and a calculation can end in one that is up to 0.1 eV per atom above the lowest, with another gap and another ranking of the magnetic orders.", "r²SCAN puts the filled 5f levels of protactinium too high and the empty ones too low, which can close a gap.", "r²SCAN+rVV10 can give a metal moments that are too large, or that the real one lacks, and can choose the wrong order."], "caution": "The crystal's structure or ground state is in some doubt; see the notes after the results.", "values": {"band_gap_eV": 0.0}, "structure": {"cell": {"a": 7.264, "b": 12.594, "c": 7.667, "beta": 108.46}, "sites": [["K", "2a", 0, 0, 0], ["K", "4g", 0, 0.3306, 0], ["La", "4h", 0, 0.1654, 0.5], ["Pa", "2d", 0, 0.5, 0.5], ["S", "4i", 0.2519, 0, 0.7137], ["S", "8j", 0.2305, 0.3393, 0.7124]], "relaxed_in": "r²SCAN+rVV10", "starting_structure": "a calculated one from the Alexandria database"}, "ground_state": {"method": "r²SCAN+rVV10", "program": "dft", "energy_above_hull_meV_per_atom": 40, "band_gap_eV": 0.0, "band_gap_with_spin_orbit_eV": 0.0, "magnetic_order": "antiferromagnetic"}, "notes_on_the_results": {"notes": ["The remaining notes are on the crystal's structure and ground state.", "The ground state's moments on protactinium are the spins alone, without the orbital moments that spin–orbit coupling brings. The real moments on protactinium, and their order, may be quite different, or they may vanish."]}, "run_times": {"this_property": ["HSE06 single point with band energies, 2 runs (24 atoms, 24 k-points, bands at 9 k-points, spin-polarised): 14 to 16 min each on 32 vCPUs (Intel Xeon).", "PBEsol+U single point, 3 runs (24 atoms, 4 k-points, spin-polarised): 20 to 33 s each on 4 vCPUs (Intel Xeon), summing to 84 s.", "PBEsol+U single point (24 atoms, 4 k-points, spin-polarised): 64 s on 16 vCPUs (AMD EPYC).", "PBEsol+U search for the lowest filling of the orbitals (24 atoms, 4 k-points, spin-polarised, light settings): 5.7 min on 4 vCPUs (Intel Xeon).", "Together these used 17 vCPU-hours."]}}